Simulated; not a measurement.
{"formula": "C12H8Ag2N4", "space_group": "C2/c", "property": "orbital make-up of the electronic states", "method": {"name": "r²SCAN+rVV10, with Löwdin's projections of the states", "program": "our DFT code", "known_error": "In our tests on 61 crystals, our DFT code and VASP agreed within 0.05 eV on a centre and 1 point on a share nine times in ten, but another choice of orbitals often changes a share by 10 to 60% of itself, and typically moves a centre by 0.1 eV, or by 0.3 for an early metal's d and 0.7 for a metal's p."}, "notes": ["Our DFT code projects the states on free atoms' orbitals, made orthogonal by Löwdin's method, and our own script averages over energy, so counts and shares are approximate.", "A shell's centre is the mean energy of the middle 80% of its filled states, over all its element's atoms, and its marks are the means around their 10% and 90% points. Its count includes its share of the bonds, so a formally empty shell has one too.", "Energies are from the valence-band top, and states are counted down to −12 eV. A shell may have gaps between its marks, so its centre is a mean and needn't be a level. Weight in a distant band can pull a mark far out, and the centre too.", "The shares of the highest filled and the lowest empty state are means over any states that are degenerate with them. Those within 0.3 eV can differ, since a flatter band nearby can outweigh that state.", "The rest of the states lies in shells that aren't named, such as most elements' outer s, or in no orbital, as between the atoms. Most metals' empty p shells aren't projected on, so their neighbours' counts and shares take in part of that weight.", "The remaining notes are on the crystal's structure and ground state.", "The gap in r²SCAN+rVV10 is typically 20 to 30% too narrow, by our tests."], "caution": "Some of these results are doubtful; see the notes after them.", "values": {"filled_shells": {"Ag 4d": {"electrons_per_atom": 9.7, "centre_eV": -3.05, "lower_mark_eV": -4.7, "upper_mark_eV": -1.7}, "C 2p": {"electrons_per_atom": 2.7, "centre_eV": -5.55, "lower_mark_eV": -10.3, "upper_mark_eV": -1.2}, "N 2p": {"electrons_per_atom": 3.7, "centre_eV": -5.08, "lower_mark_eV": -9.8, "upper_mark_eV": -1.6}, "H 1s": {"electrons_per_atom": 0.7, "centre_eV": -7.01, "lower_mark_eV": -10.6, "upper_mark_eV": -4.2}}, "shares_within_0.3_eV_of_the_valence_band_top_percent": {"C 2p": 88, "N 2p": 7, "Ag 4d": 3, "the rest": 2}, "shares_within_0.3_eV_of_the_conduction_band_bottom_percent": {"C 2p": 77, "N 2p": 10, "H 1s": 1, "Ag 4d": 1, "the rest": 10}, "shares_of_the_highest_filled_state_percent": {"C 2p": 90, "N 2p": 6, "Ag 4d": 3, "the rest": 1}, "shares_of_the_lowest_empty_state_percent": {"C 2p": 76, "N 2p": 12, "Ag 4d": 1, "H 1s": 1, "the rest": 10}}, "structure": {"cell": {"a": 12.38, "b": 8.219, "c": 11.965, "beta": 121.07}, "sites": [["Ag", "4c", 0.25, 0.25, 0], ["Ag", "4e", 0, 0.6059, 0.25], ["C", "8f", 0.0208, 0.09, 0.4154], ["C", "8f", 0.036, 0.0613, 0.6222], ["C", "8f", 0.0579, 0.1553, 0.5382], ["C", "8f", 0.1142, 0.3162, 0.5733], ["C", "8f", 0.1642, 0.4446, 0.1625], ["C", "8f", 0.1715, 0.4042, 0.5197], ["N", "8f", 0.1114, 0.4146, 0.6655], ["N", "8f", 0.2022, 0.445, 0.0762], ["H", "8f", 0.0354, 0.1613, 0.3481], ["H", "8f", 0.0688, 0.1045, 0.7202], ["H", "8f", 0.1746, 0.3406, 0.2225], ["H", "8f", 0.1938, 0.3688, 0.4471]], "relaxed_in": "r²SCAN+rVV10", "starting_structure": "a measured one from the Crystallography Open Database"}, "ground_state": {"method": "r²SCAN+rVV10", "program": "our DFT code", "energy_above_hull_meV_per_atom": 222, "magnetic_order": "none"}, "notes_on_the_results": {"notes": ["What a shell has below the lowest energy that is counted, as in the 2s bands of N, O and F, is left out, so its count can be short. That limit may run through a band here, so the marks and centres of C 2p and H 1s may depend on it."]}, "run_times": {"this_property": ["Our DFT code, r²SCAN+rVV10 single point with density of states (52 atoms, 4×4×4 k-mesh, 9×9×9 k-mesh for the density of states): 2.6 min on 16 vCPUs (AMD EPYC)."]}}